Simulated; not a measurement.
{"formula": "YSc3O6", "space_group": "P2_1/m", "property": "electric field gradients and quadrupole couplings", "method": {"name": "r²SCAN", "program": "dft", "known_error": "In our tests on 74 crystals, 83 quadrupole couplings of various elements lay typically 10% from the measured ones, and within 25% four times in five, though small ones can be far off."}, "notes": ["The gradients are for atoms at rest. Vzz is the tensor's principal value of largest size. A coupling is the size of eQVzz/h, for the isotope's tabulated quadrupole moment Q (Stone, IAEA, INDC(NDS)-0833, 2021). A site's number counts its element's sites in the structure's order.", "The remaining notes are on the crystal's structure and ground state.", "The gap in r²SCAN is typically 20 to 30% too narrow, by our tests."], "caution": "Some of these results are doubtful; see the notes after them.", "structure": {"cell": {"a": 8.65, "b": 3.183, "c": 8.791, "beta": 108.04}, "sites": [["Y", "2e", 0.0567, 0.25, 0.1948], ["Sc", "2e", 0.1676, 0.25, 0.5907], ["Sc", "2e", 0.4519, 0.25, 0.3308], ["Sc", "2e", 0.677, 0.25, 0.0091], ["O", "2e", 0.1179, 0.25, 0.9559], ["O", "2e", 0.3975, 0.25, 0.5584], ["O", "2e", 0.465, 0.25, 0.102], ["O", "2e", 0.7219, 0.25, 0.7703], ["O", "2e", 0.7949, 0.25, 0.2573], ["O", "2e", 0.9243, 0.25, 0.5924]], "relaxed_in": "r²SCAN", "starting_structure": "a calculated one from the Alexandria database"}, "values": {"sites": {"Y": {"Vzz_1e21_V_per_m2": 2.25, "asymmetry": 0.92}, "Sc1": {"Vzz_1e21_V_per_m2": 2.74, "asymmetry": 0.02, "Vzz_axis": "at 53° to its shortest bond (to O)", "isotope": "45Sc", "quadrupole_coupling_size_MHz": 14.6, "highest_NQR_line_MHz": 3.12}, "Sc2": {"Vzz_1e21_V_per_m2": 4.09, "asymmetry": 0.35, "Vzz_axis": "along a", "isotope": "45Sc", "quadrupole_coupling_size_MHz": 21.8, "highest_NQR_line_MHz": 4.61}, "Sc3": {"Vzz_1e21_V_per_m2": -2.6, "asymmetry": 0.35, "Vzz_axis": "at 54° to its shortest bond (to O)", "isotope": "45Sc", "quadrupole_coupling_size_MHz": 13.8, "highest_NQR_line_MHz": 2.93}, "O1": {"Vzz_1e21_V_per_m2": -2.88, "asymmetry": 0.01, "isotope": "17O", "quadrupole_coupling_size_MHz": 1.78, "highest_NQR_line_MHz": 0.534}, "O2": {"Vzz_1e21_V_per_m2": 0.86, "asymmetry": 0.52, "isotope": "17O", "quadrupole_coupling_size_MHz": 0.532, "highest_NQR_line_MHz": 0.152}, "O3": {"Vzz_1e21_V_per_m2": -0.67, "asymmetry": 0.8, "isotope": "17O", "quadrupole_coupling_size_MHz": 0.412, "highest_NQR_line_MHz": 0.113}, "O4": {"Vzz_1e21_V_per_m2": -2.05, "asymmetry": 0.52, "isotope": "17O", "quadrupole_coupling_size_MHz": 1.27, "highest_NQR_line_MHz": 0.363}, "O5": {"Vzz_1e21_V_per_m2": -0.96, "asymmetry": 0.61, "isotope": "17O", "quadrupole_coupling_size_MHz": 0.592, "highest_NQR_line_MHz": 0.167}, "O6": {"Vzz_1e21_V_per_m2": -2.9, "asymmetry": 0.37, "isotope": "17O", "quadrupole_coupling_size_MHz": 1.8, "highest_NQR_line_MHz": 0.525}}}, "ground_state": {"method": "r²SCAN", "program": "dft", "energy_above_hull_meV_per_atom": 42, "magnetic_order": "none"}, "notes_on_the_results": {"notes": ["Where the asymmetry is near 1, Vzz's sign and axis say little."]}, "run_times": {"this_property": ["r²SCAN single point with electric field gradients (20 atoms, 180 k-points): 7 s on 16 vCPUs (AMD EPYC)."]}}